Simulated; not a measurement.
{"formula": "MgZn2O3", "space_group": "Cc", "property": "Seebeck coefficient against doping and temperature", "of": {"carriers": "holes"}, "method": {"name": "Boltzmann equation at a constant relaxation time, on HSE06's bands with spin–orbit coupling, as our own script fitted them to its levels and r²SCAN's", "program": "The DFT code and BoltzTraP2 26.3.1", "known_error": "In our only tests with gaps over 1 eV in r²SCAN, on three oxides and TiCoSb, whose gaps reach 2.2 eV, it fell short of all 14 measured coefficients, typically by a third."}, "notes": ["BoltzTraP2 interpolated the bands from 357 k-points that symmetry leaves distinct, and misses further points near the edges by about 2 meV.", "Each mass is that of one parabolic band with as many holes and the same conductivity or Seebeck coefficient.", "The values without an axis are for grains of all orientations side by side. In so low a symmetry the axes are the conductivity's principal ones, which are found anew at each doping and temperature.", "While one sign of carrier conducts, the coefficient depends on how the relaxation time changes with energy, and not on its length. The second set of values has scattering in proportion to the density of states, which in doped crystals missed measurements by more, nearly always falling short, and sometimes had the wrong sign.", "Doping only moves the Fermi level in the static crystal's bands, which is crude at 10²¹ per cm³. Phonon drag and polarons are left out, and whether the crystal can be so doped or so heated isn't calculated.", "The remaining notes are on the crystal's structure and ground state.", "The gap of an oxide of Zn, Cd, In or tetravalent Sn in r²SCAN is often half the real one."], "caution": "Some of these results are doubtful; see the notes after them.", "structure": {"cell": {"a": 5.576, "b": 9.65, "c": 5.587, "beta": 109.62}, "sites": [["Mg", "4a", 0, 0.0844, 0], ["Zn", "4a", 0.0005, 0.2495, 0.5022], ["Zn", "4a", 0.0031, 0.4174, 0.0023], ["O", "4a", 0.3742, 0.0837, 0.1265], ["O", "4a", 0.377, 0.25, 0.6264], ["O", "4a", 0.3783, 0.4184, 0.1275]], "relaxed_in": "r²SCAN", "starting_structure": "a calculated one from the Alexandria database"}, "values": {"net_doping_per_cm3": [1e+18, 1e+19, 1e+20, 1e+21], "seebeck_coefficient_microvolt_per_K": {"300 K": [687, 490, 299, 137], "600 K": [793, 595, 398, 209], "900 K": [840, 642, 444, 249]}, "seebeck_coefficient_with_scattering_by_density_of_states_microvolt_per_K": {"300 K": [579, 383, 201, 85], "600 K": [714, 516, 322, 152], "900 K": [781, 582, 386, 199]}, "seebeck_coefficient_by_axis_microvolt_per_K": {"best conducting": {"300 K": [659, 462, 273, 124], "600 K": [778, 580, 383, 200], "900 K": [831, 633, 435, 242]}, "second": {"300 K": [716, 518, 324, 149], "600 K": [811, 612, 414, 220], "900 K": [850, 652, 454, 257]}, "third": {"300 K": [725, 527, 332, 145], "600 K": [803, 604, 406, 213], "900 K": [843, 645, 447, 250]}}, "conductivity_over_relaxation_time_1e18_per_ohm_m_s": {"300 K": [0.014, 0.13, 1.3, 13], "600 K": [0.012, 0.12, 1.2, 12], "900 K": [0.011, 0.11, 1.1, 11]}, "conductivity_over_relaxation_time_by_axis_1e18_per_ohm_m_s": {"best conducting": {"300 K": [0.022, 0.22, 2.1, 17], "600 K": [0.017, 0.17, 1.7, 16], "900 K": [0.015, 0.15, 1.5, 14]}, "second": {"300 K": [0.0093, 0.093, 0.95, 11], "600 K": [0.01, 0.1, 1.0, 10], "900 K": [0.01, 0.1, 1.0, 9.9]}, "third": {"300 K": [0.009, 0.091, 0.94, 10], "600 K": [0.0098, 0.098, 0.98, 9.9], "900 K": [0.0092, 0.092, 0.92, 9.0]}}, "fermi_level_below_the_valence_band_top_eV": {"300 K": [-0.13, -0.07, -0.01, 0.08], "600 K": [-0.33, -0.21, -0.09, 0.04], "900 K": [-0.56, -0.38, -0.2, -0.01]}, "conductivity_mass_in_electron_masses": {"300 K": [2.1, 2.1, 2.1, 2.2], "600 K": [2.3, 2.3, 2.3, 2.4], "900 K": [2.5, 2.5, 2.5, 2.6]}, "seebeck_mass_in_electron_masses": {"300 K": [4.5, 4.5, 4.7, 5.4], "600 K": [5.1, 5.1, 5.1, 5.2], "900 K": [4.9, 4.9, 4.9, 4.8]}, "highest_power_factor_over_relaxation_time_1e10_W_per_m_K2_s": {"300 K": 24, "600 K": 52, "900 K": 68}, "doping_at_that_power_factor_per_cm3": {"300 K": 1e+21, "600 K": 1e+21, "900 K": 1e+21}, "seebeck_coefficient_at_that_power_factor_microvolt_per_K": {"300 K": 137, "600 K": 209, "900 K": 249}, "gap_of_these_bands_eV": 3.25}, "ground_state": {"method": "r²SCAN", "program": "dft", "energy_above_hull_meV_per_atom": 47, "magnetic_order": "none"}, "notes_on_the_results": {"notes": ["The bands are r²SCAN's, corrected by a fit to HSE06's own levels at 46 k-points. Near the edges the fit misses a point that is left out of it by about 3 meV, on average.", "The bands have a gap of 3.25 eV, against a gap of 2.03 eV in r²SCAN with spin–orbit coupling.", "Within 0.3 eV of their top, the valence bands have maxima at Γ (one valley) and at Γ (one valley, shared by 2 bands, 0.03 eV lower).", "The highest power factor is sought among the dopings of 10¹⁷ to 10²¹ per cm³ that give the coefficient the carriers' own sign, and leave the Fermi level within 0.5 eV of the gap. At 300, 600 and 900 K it is still rising at one of those limits."]}, "run_times": {"this_property": ["r²SCAN+SOC single point with band energies, 7 runs (12 atoms, 4×4×4 k-mesh): from 9 s (bands at 14 k-points) to 27 s (bands at 112 k-points) on 16 vCPUs (AMD EPYC), summing to 1.9 min.", "Gaussian-process model of a hybrid's correction to the bands, 3 runs: 2 to 4 s each on 4 vCPUs (Intel Xeon), summing to 9 s.", "HSE06+SOC single point with band energies, 2 runs (12 atoms, 3×3×3 k-mesh, light settings): 62 s (bands at 16 k-points) and 1.8 min (bands at 20 k-points) on 16 vCPUs (AMD EPYC).", "BoltzTraP2, band interpolation and Boltzmann transport (12 atoms, 16 bands, 357 irreducible k-points): 11 s on 4 vCPUs (Intel Xeon).", "BoltzTraP2, band interpolation and search for valleys (12 atoms, 16 bands, 357 irreducible k-points): 5 s on 4 vCPUs (Intel Xeon).", "Together these used 78 vCPU-minutes."]}}